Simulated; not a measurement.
{"material": "amorphous Al₀.₇Ta₀.₃O₁.₈ on 4H-SiC", "family": "amorphous insulators on GaN and silicon carbide", "design": {"channel": "4H-SiC", "host": "Al", "guest": "Ta", "share": 0.3, "nitrogen": 0}, "what": "one periodic stack of amorphous Al₀.₇Ta₀.₃O₁.₈ and 4H-SiC(0001), with two interfaces", "formula": "Al28Ta12C120H24O84Si120", "method": "Quenched from the melt with the learned potential PET-MAD, and partly relaxed in r²SCAN with the channel's inner planes held. The barriers use this stack's line-up, HSE06 edges for the channel, and dielectric-dependent PBE0 edges for the vibrating glass. The channel is two mirrored halves, whose backs are capped with hydrogen and face each other across a gap.", "check_against_measurements": {"summary": "Barriers for holes were compared with 18 photoemission values from three groups, mostly of simple oxides on GaN. A change of insulator within one group's values was 0.63 eV off, against 1.03 eV for predicting no change, but among the metal oxides alone it was hardly better than predicting no change. Barriers for electrons failed the same check (1.6 eV off, no better than no change), and oxynitrides, the interface's own dipole and the other properties are unchecked.", "properties": {"barrier for holes": {"bar": "missed, with an error in a change of 0.63 eV, where 0.5 was allowed and predicting no change gives 1.03", "least_change_taken_as_resolved": "0.65 eV"}}, "failed": {"barrier for electrons": "an error in a change of 1.63 eV, against a bar of 0.50 and 1.60 for predicting no change"}}, "known_limit": "Against 12 measured cases on GaN and SiC, ten of this method's conduction edges were within about 0.8 eV, as often high as low. MgO's was about 3 eV too low, and that of an oxide of Al and Ti 1.5 eV too high. So a change in the barrier for electrons between insulators was no better than predicting none.", "caveats": ["By our own rule, a cell is partly crystallised if its cations' strongest Bragg peak is over half a perfect crystal's. Glassy ones have 0.15 to 0.4 of it, and some lie between.", "The hybrid's gaps of these glasses can miss those of real films by about 2 eV either way. Silica's is 9.9 eV against a measured 8.9 (Afanas'ev and Stesmans, 2000), and MgO's barriers on GaN are 2.3 eV for holes and 0.1 for electrons, against a measured 1.2 and 2.8 (Supardan and colleagues, 2019)."], "against_photoemission": "This very pair wasn't compared. In the check's Al₂O₃ on 4H-SiC, the insulator's conduction edge over the channel's valence edge is 0.82 eV below one group's measured value, and the barrier for holes is 0.71 eV above one group's measured value. This design may miss by another amount.", "quench_ps": 13.8, "partly_crystallised": false, "strongest_bragg_peak_of_the_cations": 0.269, "barriers_ev": {"electrons": 0.866, "holes": 2.641}, "r2scan_gap_at_one_k_point_ev": 2.798, "largest_force_left_ev_angstrom": 0.438, "structure_from_learned_potential": {"lattice_angstrom": [[9.228, 5.328, 0.0], [-9.228, 5.328, 0.0], [0.0, 0.0, 46.785]], "sites_fractional": [["Si", 0.9934, 0.4971, 0.5861], ["Si", 0.166, 0.8379, 0.5859], ["Si", 0.0019, 0.9995, 0.5861], ["Si", 0.1547, 0.3277, 0.5874], ["Si", 0.3265, 0.6663, 0.5877], ["Si", 0.3359, 0.173, 0.5868], ["Si", 0.5008, 0.5074, 0.5866], ["Si", 0.6683, 0.8341, 0.5839], ["Si", 0.4977, 0.9989, 0.5865], ["Si", 0.6601, 0.3332, 0.587], ["Si", 0.8298, 0.6661, 0.5831], ["Si", 0.8236, 0.1619, 0.584], ["C", 0.163, 0.6679, 0.573], ["C", 0.3341, 0.0041, 0.5729], ["C", 0.1671, 0.1684, 0.5731], ["C", 0.3267, 0.4987, 0.5747], ["C", 0.4968, 0.8313, 0.5732], ["C", 0.4975, 0.3382, 0.5728], ["C", 0.6643, 0.6681, 0.5706], ["C", 0.8349, 0.0002, 0.5717], ["C", 0.6596, 0.1662, 0.5721], ["C", 0.8286, 0.4974, 0.5724], ["C", 0.9993, 0.8333, 0.5718], ["C", 0.9931, 0.3304, 0.5721], ["Si", 0.1661, 0.667, 0.5324], ["Si", 0.3339, 0.0012, 0.5323], ["Si", 0.1671, 0.1674, 0.5325], ["Si", 0.3319, 0.4996, 0.533], ["Si", 0.4988, 0.8326, 0.5323], ["Si", 0.4993, 0.3341, 0.5324], ["Si", 0.6659, 0.6667, 0.5312], ["Si", 0.8342, 0.0, 0.5317], ["Si", 0.6649, 0.1667, 0.532], ["Si", 0.8324, 0.4988, 0.532], ["Si", 0.0003, 0.8336, 0.5318], ["Si", 0.999, 0.3328, 0.532], ["C", 0.1667, 0.5, 0.5186], ["C", 0.3333, 0.8333, 0.5186], ["C", 0.1667, 1.0, 0.5186], ["C", 0.3333, 0.3333, 0.5186], ["C", 0.5, 0.6667, 0.5186], ["C", 0.5, 0.1667, 0.5186], ["C", 0.6667, 0.5, 0.5186], ["C", 0.8333, 0.8333, 0.5186], ["C", 0.6667, 1.0, 0.5186], ["C", 0.8333, 0.3333, 0.5186], ["C", 0.0, 0.6667, 0.5186], ["C", 0.0, 0.1667, 0.5186], ["Si", 0.1667, 0.5, 0.4781], ["Si", 0.3333, 0.8333, 0.4781], ["Si", 0.1667, 1.0, 0.4781], ["Si", 0.3333, 0.3333, 0.4781], ["Si", 0.5, 0.6667, 0.4781], ["Si", 0.5, 0.1667, 0.4781], ["Si", 0.6667, 0.5, 0.4781], ["Si", 0.8333, 0.8333, 0.4781], ["Si", 0.6667, 1.0, 0.4781], ["Si", 0.8333, 0.3333, 0.4781], ["Si", 0.0, 0.6667, 0.4781], ["Si", 0.0, 0.1667, 0.4781], ["C", 0.1667, 0.6667, 0.4646], ["C", 0.3333, 0.0, 0.4646], ["C", 0.1667, 0.1667, 0.4646], ["C", 0.3333, 0.5, 0.4646], ["C", 0.5, 0.8333, 0.4646], ["C", 0.5, 0.3333, 0.4646], ["C", 0.6667, 0.6667, 0.4646], ["C", 0.8333, 0.0, 0.4646], ["C", 0.6667, 0.1667, 0.4646], ["C", 0.8333, 0.5, 0.4646], ["C", 0.0, 0.8333, 0.4646], ["C", 0.0, 0.3333, 0.4646], ["Si", 0.1667, 0.6667, 0.4243], ["Si", 0.3333, 0.0, 0.4243], ["Si", 0.1667, 0.1667, 0.4243], ["Si", 0.3333, 0.5, 0.4243], ["Si", 0.5, 0.8333, 0.4243], ["Si", 0.5, 0.3333, 0.4243], ["Si", 0.6667, 0.6667, 0.4243], ["Si", 0.8333, 0.0, 0.4243], ["Si", 0.6667, 0.1667, 0.4243], ["Si", 0.8333, 0.5, 0.4243], ["Si", 0.0, 0.8333, 0.4243], ["Si", 0.0, 0.3333, 0.4243], ["C", 1.0, 0.5, 0.411], ["C", 0.1667, 0.8333, 0.411], ["C", 0.0, 0.0, 0.411], ["C", 0.1667, 0.3333, 0.411], ["C", 0.3333, 0.6667, 0.411], ["C", 0.3333, 0.1667, 0.411], ["C", 0.5, 0.5, 0.411], ["C", 0.6667, 0.8333, 0.411], ["C", 0.5, 1.0, 0.411], ["C", 0.6667, 0.3333, 0.411], ["C", 0.8333, 0.6667, 0.411], ["C", 0.8333, 0.1667, 0.411], ["Si", 1.0, 0.5, 0.3705], ["Si", 0.1667, 0.8333, 0.3705], ["Si", 0.0, 0.0, 0.3705], ["Si", 0.1667, 0.3333, 0.3705], ["Si", 0.3333, 0.6667, 0.3705], ["Si", 0.3333, 0.1667, 0.3705], ["Si", 0.5, 0.5, 0.3705], ["Si", 0.6667, 0.8333, 0.3705], ["Si", 0.5, 1.0, 0.3705], ["Si", 0.6667, 0.3333, 0.3705], ["Si", 0.8333, 0.6667, 0.3705], ["Si", 0.8333, 0.1667, 0.3705], ["C", 0.1667, 0.6667, 0.357], ["C", 0.3333, 0.0, 0.357], ["C", 0.1667, 0.1667, 0.357], ["C", 0.3333, 0.5, 0.357], ["C", 0.5, 0.8333, 0.357], ["C", 0.5, 0.3333, 0.357], ["C", 0.6667, 0.6667, 0.357], ["C", 0.8333, 0.0, 0.357], ["C", 0.6667, 0.1667, 0.357], ["C", 0.8333, 0.5, 0.357], ["C", 0.0, 0.8333, 0.357], ["C", 0.0, 0.3333, 0.357], ["H", 0.1667, 0.6667, 0.3341], ["H", 0.3333, 0.0, 0.3341], ["H", 0.1667, 0.1667, 0.3341], ["H", 0.3333, 0.5, 0.3341], ["H", 0.5, 0.8333, 0.3341], ["H", 0.5, 0.3333, 0.3341], ["H", 0.6667, 0.6667, 0.3341], ["H", 0.8333, 0.0, 0.3341], ["H", 0.6667, 0.1667, 0.3341], ["H", 0.8333, 0.5, 0.3341], ["H", 0.0, 0.8333, 0.3341], ["H", 0.0, 0.3333, 0.3341], ["Si", 0.0025, 0.5043, 0.0017], ["Si", 0.1688, 0.8368, 0.999], ["Si", 0.0055, 0.0021, 0.9995], ["Si", 0.1676, 0.3372, 0.9996], ["Si", 0.3319, 0.6661, 0.9994], ["Si", 0.3341, 0.1682, 0.0002], ["Si", 0.5051, 0.5008, 0.9984], ["Si", 0.6697, 0.8397, 0.9996], ["Si", 0.5003, 0.0017, 0.9998], ["Si", 0.6679, 0.3347, 0.0014], ["Si", 0.8336, 0.67, 0.9996], ["Si", 0.8355, 0.1728, 0.0021], ["C", 0.1689, 0.6706, 0.0135], ["C", 0.3351, 0.0013, 0.0136], ["C", 0.1665, 0.1695, 0.0131], ["C", 0.3369, 0.5016, 0.0125], ["C", 0.5008, 0.8338, 0.0124], ["C", 0.5014, 0.3346, 0.0135], ["C", 0.6681, 0.6719, 0.0128], ["C", 0.8374, 0.004, 0.0128], ["C", 0.6669, 0.168, 0.0144], ["C", 0.8342, 0.5041, 0.0137], ["C", 0.001, 0.8348, 0.0133], ["C", 0.0019, 0.3366, 0.0145], ["Si", 0.1673, 0.6678, 0.0538], ["Si", 0.3337, 0.0001, 0.0536], ["Si", 0.1663, 0.167, 0.0536], ["Si", 0.3343, 0.5002, 0.0533], ["Si", 0.5, 0.8329, 0.0534], ["Si", 0.5, 0.3334, 0.0537], ["Si", 0.6666, 0.6678, 0.0534], ["Si", 0.8343, 0.0003, 0.0538], ["Si", 0.6661, 0.1668, 0.0543], ["Si", 0.8335, 0.5012, 0.054], ["Si", 0.0002, 0.8335, 0.0536], ["Si", 0.0005, 0.3338, 0.0544], ["C", 0.1667, 0.5, 0.0672], ["C", 0.3333, 0.8333, 0.0672], ["C", 0.1667, 1.0, 0.0672], ["C", 0.3333, 0.3333, 0.0672], ["C", 0.5, 0.6667, 0.0672], ["C", 0.5, 0.1667, 0.0672], ["C", 0.6667, 0.5, 0.0672], ["C", 0.8333, 0.8333, 0.0672], ["C", 0.6667, 1.0, 0.0672], ["C", 0.8333, 0.3333, 0.0672], ["C", 0.0, 0.6667, 0.0672], ["C", 0.0, 0.1667, 0.0672], ["Si", 0.1667, 0.5, 0.1076], ["Si", 0.3333, 0.8333, 0.1076], ["Si", 0.1667, 1.0, 0.1076], ["Si", 0.3333, 0.3333, 0.1076], ["Si", 0.5, 0.6667, 0.1076], ["Si", 0.5, 0.1667, 0.1076], ["Si", 0.6667, 0.5, 0.1076], ["Si", 0.8333, 0.8333, 0.1076], ["Si", 0.6667, 1.0, 0.1076], ["Si", 0.8333, 0.3333, 0.1076], ["Si", 0.0, 0.6667, 0.1076], ["Si", 0.0, 0.1667, 0.1076], ["C", 0.1667, 0.6667, 0.1211], ["C", 0.3333, 0.0, 0.1211], ["C", 0.1667, 0.1667, 0.1211], ["C", 0.3333, 0.5, 0.1211], ["C", 0.5, 0.8333, 0.1211], ["C", 0.5, 0.3333, 0.1211], ["C", 0.6667, 0.6667, 0.1211], ["C", 0.8333, 0.0, 0.1211], ["C", 0.6667, 0.1667, 0.1211], ["C", 0.8333, 0.5, 0.1211], ["C", 0.0, 0.8333, 0.1211], ["C", 0.0, 0.3333, 0.1211], ["Si", 0.1667, 0.6667, 0.1615], ["Si", 0.3333, 0.0, 0.1615], ["Si", 0.1667, 0.1667, 0.1615], ["Si", 0.3333, 0.5, 0.1615], ["Si", 0.5, 0.8333, 0.1615], ["Si", 0.5, 0.3333, 0.1615], ["Si", 0.6667, 0.6667, 0.1615], ["Si", 0.8333, 0.0, 0.1615], ["Si", 0.6667, 0.1667, 0.1615], ["Si", 0.8333, 0.5, 0.1615], ["Si", 0.0, 0.8333, 0.1615], ["Si", 0.0, 0.3333, 0.1615], ["C", 1.0, 0.5, 0.1748], ["C", 0.1667, 0.8333, 0.1748], ["C", 0.0, 0.0, 0.1748], ["C", 0.1667, 0.3333, 0.1748], ["C", 0.3333, 0.6667, 0.1748], ["C", 0.3333, 0.1667, 0.1748], ["C", 0.5, 0.5, 0.1748], ["C", 0.6667, 0.8333, 0.1748], ["C", 0.5, 1.0, 0.1748], ["C", 0.6667, 0.3333, 0.1748], ["C", 0.8333, 0.6667, 0.1748], ["C", 0.8333, 0.1667, 0.1748], ["Si", 1.0, 0.5, 0.2153], ["Si", 0.1667, 0.8333, 0.2153], ["Si", 0.0, 0.0, 0.2153], ["Si", 0.1667, 0.3333, 0.2153], ["Si", 0.3333, 0.6667, 0.2153], ["Si", 0.3333, 0.1667, 0.2153], ["Si", 0.5, 0.5, 0.2153], ["Si", 0.6667, 0.8333, 0.2153], ["Si", 0.5, 1.0, 0.2153], ["Si", 0.6667, 0.3333, 0.2153], ["Si", 0.8333, 0.6667, 0.2153], ["Si", 0.8333, 0.1667, 0.2153], ["C", 0.1667, 0.6667, 0.2288], ["C", 0.3333, 0.0, 0.2288], ["C", 0.1667, 0.1667, 0.2288], ["C", 0.3333, 0.5, 0.2288], ["C", 0.5, 0.8333, 0.2288], ["C", 0.5, 0.3333, 0.2288], ["C", 0.6667, 0.6667, 0.2288], ["C", 0.8333, 0.0, 0.2288], ["C", 0.6667, 0.1667, 0.2288], ["C", 0.8333, 0.5, 0.2288], ["C", 0.0, 0.8333, 0.2288], ["C", 0.0, 0.3333, 0.2288], ["H", 0.1667, 0.6667, 0.2516], ["H", 0.3333, 0.0, 0.2516], ["H", 0.1667, 0.1667, 0.2516], ["H", 0.3333, 0.5, 0.2516], ["H", 0.5, 0.8333, 0.2516], ["H", 0.5, 0.3333, 0.2516], ["H", 0.6667, 0.6667, 0.2516], ["H", 0.8333, 0.0, 0.2516], ["H", 0.6667, 0.1667, 0.2516], ["H", 0.8333, 0.5, 0.2516], ["H", 0.0, 0.8333, 0.2516], ["H", 0.0, 0.3333, 0.2516], ["O", 0.8172, 0.6665, 0.6175], ["Al", 0.1766, 0.0281, 0.6418], ["O", 0.6321, 0.3802, 0.8261], ["O", 0.0545, 0.2201, 0.7137], ["O", 0.8228, 0.1793, 0.9664], ["O", 0.3219, 0.6406, 0.7061], ["Al", 0.3863, 0.0854, 0.6959], ["O", 0.4962, 0.3189, 0.9212], ["O", 0.6138, 0.6051, 0.8528], ["O", 0.0061, 0.9841, 0.9633], ["Al", 0.2479, 0.3324, 0.8515], ["Al", 0.2116, 0.8744, 0.7978], ["O", 0.3114, 0.6513, 0.9645], ["O", 0.8598, 0.354, 0.8709], ["O", 0.0497, 0.4517, 0.7301], ["Al", 0.9327, 0.2596, 0.7279], ["Al", 0.1399, 0.5304, 0.6427], ["O", 0.4933, 0.9764, 0.6222], ["Al", 0.3922, 0.1777, 0.8963], ["O", 0.5847, 0.9744, 0.7833], ["Al", 0.9144, 0.0387, 0.849], ["O", 0.4959, 0.3761, 0.7762], ["O", 0.2399, 0.0368, 0.9112], ["O", 0.3056, 0.6677, 0.6234], ["O", 0.147, 0.6251, 0.9093], ["O", 0.1841, 0.866, 0.6208], ["O", 0.1252, 0.3189, 0.6221], ["O", 0.2716, 0.753, 0.8075], ["O", 0.4619, 0.0503, 0.7282], ["O", 0.8364, 0.5379, 0.7533], ["Al", 0.3299, 0.2276, 0.7911], ["O", 0.6712, 0.2569, 0.7725], ["O", 0.6009, 0.4697, 0.6664], ["O", 0.8757, 0.4876, 0.6923], ["O", 0.5666, 0.6195, 0.7087], ["O", 0.5326, 0.8441, 0.8384], ["O", 0.8207, 0.6768, 0.9642], ["Ta", 0.6189, 0.0707, 0.7485], ["O", 0.9005, 0.4783, 0.8063], ["Al", 0.7064, 0.3257, 0.6958], ["Al", 0.8402, 0.8373, 0.9483], ["O", 0.1211, 0.1261, 0.6666], ["O", 0.862, 0.1455, 0.7587], ["O", 0.5175, 0.0001, 0.9653], ["Al", 0.6441, 0.3951, 0.7561], ["O", 0.1124, 0.4026, 0.6706], ["Ta", 0.9583, 0.0598, 0.7766], ["O", 0.8095, 0.4648, 0.9242], ["O", 0.7424, 0.6358, 0.7968], ["O", 0.8397, 0.1036, 0.6663], ["Al", 0.9908, 0.6688, 0.6771], ["Al", 0.0915, 0.8848, 0.7361], ["O", 0.9995, 0.4921, 0.967], ["Al", 0.6594, 0.991, 0.8178], ["Ta", 0.9223, 0.6498, 0.7919], ["Al", 0.8464, 0.3459, 0.9484], ["O", 0.4804, 0.8788, 0.6699], ["O", 0.9825, 0.3663, 0.922], ["Al", 0.492, 0.4303, 0.7001], ["O", 0.8454, 0.8449, 0.9119], ["Al", 0.0299, 0.2169, 0.6543], ["O", 0.465, 0.6115, 0.8003], ["O", 0.3184, 0.4911, 0.9157], ["Al", 0.3121, 0.844, 0.6467], ["Ta", 0.7797, 0.714, 0.8807], ["O", 0.317, 0.1571, 0.9663], ["Al", 0.6722, 0.0262, 0.9485], ["Ta", 0.6699, 0.98, 0.6462], ["Ta", 0.7017, 0.1635, 0.8766], ["Ta", 0.5193, 0.7614, 0.7008], ["Al", 0.9629, 0.557, 0.7268], ["O", 0.8418, 0.0083, 0.811], ["O", 0.6016, 0.3724, 0.7199], ["O", 0.6973, 0.1629, 0.8295], ["O", 0.5257, 0.5381, 0.6208], ["O", 0.3092, 0.0573, 0.7931], ["O", 0.3575, 0.3378, 0.8219], ["O", 0.6983, 0.8738, 0.9625], ["O", 0.9583, 0.9179, 0.7542], ["O", 0.1481, 0.6801, 0.6623], ["O", 0.9928, 0.4889, 0.6205], ["Al", 0.6429, 0.4602, 0.9412], ["O", 0.7037, 0.1216, 0.9164], ["O", 0.7635, 0.0348, 0.8653], ["O", 0.9066, 0.6408, 0.8784], ["O", 0.3532, 0.312, 0.8786], ["O", 0.7864, 0.127, 0.6177], ["O", 0.2769, 0.5159, 0.8492], ["O", 0.5167, 0.1412, 0.8774], ["O", 0.6395, 0.3257, 0.6211], ["O", 0.6798, 0.8377, 0.6196], ["O", 0.3845, 0.2454, 0.6826], ["O", 0.1489, 0.1916, 0.7808], ["Ta", 0.3751, 0.6766, 0.8248], ["O", 0.3133, 0.3833, 0.7119], ["Al", 0.4455, 0.4418, 0.9059], ["O", 0.5759, 0.1919, 0.6735], ["Al", 0.5091, 0.2814, 0.6485], ["O", 0.2799, 0.9735, 0.6669], ["O", 0.2141, 0.0489, 0.7189], ["O", 0.7585, 0.2257, 0.7192], ["O", 0.8705, 0.726, 0.668], ["O", 0.0754, 0.192, 0.8492], ["Al", 0.1972, 0.0066, 0.9464], ["Al", 0.1995, 0.1923, 0.7011], ["Al", 0.1912, 0.4498, 0.7064], ["O", 0.168, 0.8492, 0.9645], ["O", 0.6618, 0.805, 0.6685], ["O", 0.342, 0.1766, 0.6233], ["O", 0.1024, 0.7814, 0.7659], ["O", 0.0427, 0.7974, 0.8166], ["O", 0.5291, 0.498, 0.9645], ["Al", 0.7301, 0.3121, 0.8093], ["O", 0.0222, 0.0018, 0.6205], ["O", 0.1615, 0.3532, 0.965], ["Ta", 0.6969, 0.6607, 0.6476], ["O", 0.8753, 0.8638, 0.8553], ["Ta", 0.185, 0.5033, 0.9382], ["Ta", 0.9562, 0.5116, 0.897], ["Ta", 0.5619, 0.5036, 0.8178], ["O", 0.6157, 0.909, 0.728], ["O", 0.044, 0.7363, 0.713], ["O", 0.63, 0.5796, 0.9097], ["O", 0.6867, 0.3436, 0.9662]]}, "structure_after_r2scan": {"lattice_angstrom": [[9.228, 5.328, 0.0], [-9.228, 5.328, 0.0], [0.0, 0.0, 46.785]], "sites_fractional": [["Si", 0.9953, 0.4982, 0.5863], ["Si", 0.1642, 0.8354, 0.5856], ["Si", 0.0028, 0.0048, 0.5867], ["Si", 0.1601, 0.3316, 0.5859], ["Si", 0.3286, 0.6664, 0.5864], ["Si", 0.3372, 0.1703, 0.5868], ["Si", 0.5036, 0.5082, 0.5879], ["Si", 0.6663, 0.8402, 0.5848], ["Si", 0.4954, 0.9974, 0.5859], ["Si", 0.6625, 0.3316, 0.5854], ["Si", 0.8285, 0.6682, 0.5852], ["Si", 0.8262, 0.1676, 0.5839], ["C", 0.1634, 0.6677, 0.5728], ["C", 0.332, 0.0022, 0.5726], ["C", 0.1692, 0.1695, 0.5732], ["C", 0.3311, 0.5, 0.5744], ["C", 0.4955, 0.8317, 0.5724], ["C", 0.4982, 0.3382, 0.5731], ["C", 0.6647, 0.6717, 0.5721], ["C", 0.836, 0.0038, 0.5723], ["C", 0.6599, 0.1646, 0.5713], ["C", 0.8304, 0.5006, 0.573], ["C", 0.9979, 0.8354, 0.5731], ["C", 0.9961, 0.3329, 0.5718], ["Si", 0.166, 0.667, 0.5323], ["Si", 0.3336, 0.0008, 0.5321], ["Si", 0.1675, 0.1674, 0.5323], ["Si", 0.3333, 0.5, 0.5327], ["Si", 0.4987, 0.8327, 0.532], ["Si", 0.4991, 0.3343, 0.5324], ["Si", 0.6658, 0.6673, 0.532], ["Si", 0.8344, 0.0005, 0.5319], ["Si", 0.6649, 0.166, 0.5316], ["Si", 0.8329, 0.5, 0.5323], ["Si", 0.9995, 0.8338, 0.5322], ["Si", 0.9991, 0.3332, 0.5318], ["C", 0.1667, 0.5, 0.5186], ["C", 0.3333, 0.8333, 0.5186], ["C", 0.1667, 1.0, 0.5186], ["C", 0.3333, 0.3333, 0.5186], ["C", 0.5, 0.6667, 0.5186], ["C", 0.5, 0.1667, 0.5186], ["C", 0.6667, 0.5, 0.5186], ["C", 0.8333, 0.8333, 0.5186], ["C", 0.6667, 1.0, 0.5186], ["C", 0.8333, 0.3333, 0.5186], ["C", 0.0, 0.6667, 0.5186], ["C", 0.0, 0.1667, 0.5186], ["Si", 0.1667, 0.5, 0.4781], ["Si", 0.3333, 0.8333, 0.4781], ["Si", 0.1667, 1.0, 0.4781], ["Si", 0.3333, 0.3333, 0.4781], ["Si", 0.5, 0.6667, 0.4781], ["Si", 0.5, 0.1667, 0.4781], ["Si", 0.6667, 0.5, 0.4781], ["Si", 0.8333, 0.8333, 0.4781], ["Si", 0.6667, 1.0, 0.4781], ["Si", 0.8333, 0.3333, 0.4781], ["Si", 0.0, 0.6667, 0.4781], ["Si", 0.0, 0.1667, 0.4781], ["C", 0.1667, 0.6667, 0.4646], ["C", 0.3333, 0.0, 0.4646], ["C", 0.1667, 0.1667, 0.4646], ["C", 0.3333, 0.5, 0.4646], ["C", 0.5, 0.8333, 0.4646], ["C", 0.5, 0.3333, 0.4646], ["C", 0.6667, 0.6667, 0.4646], ["C", 0.8333, 0.0, 0.4646], ["C", 0.6667, 0.1667, 0.4646], ["C", 0.8333, 0.5, 0.4646], ["C", 0.0, 0.8333, 0.4646], ["C", 0.0, 0.3333, 0.4646], ["Si", 0.1667, 0.6667, 0.4243], ["Si", 0.3333, 0.0, 0.4243], ["Si", 0.1667, 0.1667, 0.4243], ["Si", 0.3333, 0.5, 0.4243], ["Si", 0.5, 0.8333, 0.4243], ["Si", 0.5, 0.3333, 0.4243], ["Si", 0.6667, 0.6667, 0.4243], ["Si", 0.8333, 0.0, 0.4243], ["Si", 0.6667, 0.1667, 0.4243], ["Si", 0.8333, 0.5, 0.4243], ["Si", 0.0, 0.8333, 0.4243], ["Si", 0.0, 0.3333, 0.4243], ["C", 1.0, 0.5, 0.411], ["C", 0.1667, 0.8333, 0.411], ["C", 0.0, 0.0, 0.411], ["C", 0.1667, 0.3333, 0.411], ["C", 0.3333, 0.6667, 0.411], ["C", 0.3333, 0.1667, 0.411], ["C", 0.5, 0.5, 0.411], ["C", 0.6667, 0.8333, 0.411], ["C", 0.5, 1.0, 0.411], ["C", 0.6667, 0.3333, 0.411], ["C", 0.8333, 0.6667, 0.411], ["C", 0.8333, 0.1667, 0.411], ["Si", 1.0, 0.5, 0.3705], ["Si", 0.1667, 0.8333, 0.3705], ["Si", 0.0, 0.0, 0.3705], ["Si", 0.1667, 0.3333, 0.3705], ["Si", 0.3333, 0.6667, 0.3705], ["Si", 0.3333, 0.1667, 0.3705], ["Si", 0.5, 0.5, 0.3705], ["Si", 0.6667, 0.8333, 0.3705], ["Si", 0.5, 1.0, 0.3705], ["Si", 0.6667, 0.3333, 0.3705], ["Si", 0.8333, 0.6667, 0.3705], ["Si", 0.8333, 0.1667, 0.3705], ["C", 0.1667, 0.6667, 0.357], ["C", 0.3333, 0.0, 0.357], ["C", 0.1667, 0.1667, 0.357], ["C", 0.3333, 0.5, 0.357], ["C", 0.5, 0.8333, 0.357], ["C", 0.5, 0.3333, 0.357], ["C", 0.6667, 0.6667, 0.357], ["C", 0.8333, 0.0, 0.357], ["C", 0.6667, 0.1667, 0.357], ["C", 0.8333, 0.5, 0.357], ["C", 0.0, 0.8333, 0.357], ["C", 0.0, 0.3333, 0.357], ["H", 0.1667, 0.6667, 0.3341], ["H", 0.3333, 0.0, 0.3341], ["H", 0.1667, 0.1667, 0.3341], ["H", 0.3333, 0.5, 0.3341], ["H", 0.5, 0.8333, 0.3341], ["H", 0.5, 0.3333, 0.3341], ["H", 0.6667, 0.6667, 0.3341], ["H", 0.8333, 0.0, 0.3341], ["H", 0.6667, 0.1667, 0.3341], ["H", 0.8333, 0.5, 0.3341], ["H", 0.0, 0.8333, 0.3341], ["H", 0.0, 0.3333, 0.3341], ["Si", 0.0037, 0.5022, 0.0019], ["Si", 0.1691, 0.8337, 0.9992], ["Si", 0.005, 0.9982, 0.9991], ["Si", 0.1668, 0.3327, 0.9999], ["Si", 0.3316, 0.6623, 0.9991], ["Si", 0.3336, 0.1647, 0.0], ["Si", 0.5049, 0.497, 0.9981], ["Si", 0.67, 0.8348, 0.9995], ["Si", 0.5013, 0.9988, 0.9992], ["Si", 0.668, 0.3321, 0.0018], ["Si", 0.8336, 0.6658, 0.9996], ["Si", 0.8338, 0.1685, 0.0016], ["C", 0.1698, 0.6682, 0.0134], ["C", 0.3361, 0.9988, 0.0133], ["C", 0.1662, 0.166, 0.013], ["C", 0.3367, 0.4984, 0.0122], ["C", 0.5008, 0.8303, 0.0119], ["C", 0.5008, 0.3314, 0.0134], ["C", 0.6678, 0.6679, 0.0126], ["C", 0.837, 0.001, 0.0124], ["C", 0.6666, 0.1651, 0.0143], ["C", 0.835, 0.5015, 0.0138], ["C", 0.0008, 0.8317, 0.0132], ["C", 0.0009, 0.333, 0.0142], ["Si", 0.1675, 0.6674, 0.0538], ["Si", 0.3342, 0.9997, 0.0535], ["Si", 0.1661, 0.1663, 0.0535], ["Si", 0.3344, 0.4997, 0.0531], ["Si", 0.4998, 0.8321, 0.0532], ["Si", 0.4997, 0.3327, 0.0537], ["Si", 0.6664, 0.667, 0.0534], ["Si", 0.8344, 0.0001, 0.0536], ["Si", 0.6659, 0.1662, 0.0542], ["Si", 0.8338, 0.5009, 0.0541], ["Si", 0.0001, 0.8329, 0.0535], ["Si", 0.0, 0.3329, 0.0542], ["C", 0.1667, 0.5, 0.0672], ["C", 0.3333, 0.8333, 0.0672], ["C", 0.1667, 1.0, 0.0672], ["C", 0.3333, 0.3333, 0.0672], ["C", 0.5, 0.6667, 0.0672], ["C", 0.5, 0.1667, 0.0672], ["C", 0.6667, 0.5, 0.0672], ["C", 0.8333, 0.8333, 0.0672], ["C", 0.6667, 1.0, 0.0672], ["C", 0.8333, 0.3333, 0.0672], ["C", 0.0, 0.6667, 0.0672], ["C", 0.0, 0.1667, 0.0672], ["Si", 0.1667, 0.5, 0.1076], ["Si", 0.3333, 0.8333, 0.1076], ["Si", 0.1667, 1.0, 0.1076], ["Si", 0.3333, 0.3333, 0.1076], ["Si", 0.5, 0.6667, 0.1076], ["Si", 0.5, 0.1667, 0.1076], ["Si", 0.6667, 0.5, 0.1076], ["Si", 0.8333, 0.8333, 0.1076], ["Si", 0.6667, 1.0, 0.1076], ["Si", 0.8333, 0.3333, 0.1076], ["Si", 0.0, 0.6667, 0.1076], ["Si", 0.0, 0.1667, 0.1076], ["C", 0.1667, 0.6667, 0.1211], ["C", 0.3333, 0.0, 0.1211], ["C", 0.1667, 0.1667, 0.1211], ["C", 0.3333, 0.5, 0.1211], ["C", 0.5, 0.8333, 0.1211], ["C", 0.5, 0.3333, 0.1211], ["C", 0.6667, 0.6667, 0.1211], ["C", 0.8333, 0.0, 0.1211], ["C", 0.6667, 0.1667, 0.1211], ["C", 0.8333, 0.5, 0.1211], ["C", 0.0, 0.8333, 0.1211], ["C", 0.0, 0.3333, 0.1211], ["Si", 0.1667, 0.6667, 0.1615], ["Si", 0.3333, 0.0, 0.1615], ["Si", 0.1667, 0.1667, 0.1615], ["Si", 0.3333, 0.5, 0.1615], ["Si", 0.5, 0.8333, 0.1615], ["Si", 0.5, 0.3333, 0.1615], ["Si", 0.6667, 0.6667, 0.1615], ["Si", 0.8333, 0.0, 0.1615], ["Si", 0.6667, 0.1667, 0.1615], ["Si", 0.8333, 0.5, 0.1615], ["Si", 0.0, 0.8333, 0.1615], ["Si", 0.0, 0.3333, 0.1615], ["C", 1.0, 0.5, 0.1748], ["C", 0.1667, 0.8333, 0.1748], ["C", 0.0, 0.0, 0.1748], ["C", 0.1667, 0.3333, 0.1748], ["C", 0.3333, 0.6667, 0.1748], ["C", 0.3333, 0.1667, 0.1748], ["C", 0.5, 0.5, 0.1748], ["C", 0.6667, 0.8333, 0.1748], ["C", 0.5, 1.0, 0.1748], ["C", 0.6667, 0.3333, 0.1748], ["C", 0.8333, 0.6667, 0.1748], ["C", 0.8333, 0.1667, 0.1748], ["Si", 1.0, 0.5, 0.2153], ["Si", 0.1667, 0.8333, 0.2153], ["Si", 0.0, 0.0, 0.2153], ["Si", 0.1667, 0.3333, 0.2153], ["Si", 0.3333, 0.6667, 0.2153], ["Si", 0.3333, 0.1667, 0.2153], ["Si", 0.5, 0.5, 0.2153], ["Si", 0.6667, 0.8333, 0.2153], ["Si", 0.5, 1.0, 0.2153], ["Si", 0.6667, 0.3333, 0.2153], ["Si", 0.8333, 0.6667, 0.2153], ["Si", 0.8333, 0.1667, 0.2153], ["C", 0.1667, 0.6667, 0.2288], ["C", 0.3333, 0.0, 0.2288], ["C", 0.1667, 0.1667, 0.2288], ["C", 0.3333, 0.5, 0.2288], ["C", 0.5, 0.8333, 0.2288], ["C", 0.5, 0.3333, 0.2288], ["C", 0.6667, 0.6667, 0.2288], ["C", 0.8333, 0.0, 0.2288], ["C", 0.6667, 0.1667, 0.2288], ["C", 0.8333, 0.5, 0.2288], ["C", 0.0, 0.8333, 0.2288], ["C", 0.0, 0.3333, 0.2288], ["H", 0.1667, 0.6667, 0.2516], ["H", 0.3333, 0.0, 0.2516], ["H", 0.1667, 0.1667, 0.2516], ["H", 0.3333, 0.5, 0.2516], ["H", 0.5, 0.8333, 0.2516], ["H", 0.5, 0.3333, 0.2516], ["H", 0.6667, 0.6667, 0.2516], ["H", 0.8333, 0.0, 0.2516], ["H", 0.6667, 0.1667, 0.2516], ["H", 0.8333, 0.5, 0.2516], ["H", 0.0, 0.8333, 0.2516], ["H", 0.0, 0.3333, 0.2516], ["O", 0.8139, 0.6725, 0.6197], ["Al", 0.1828, 0.0082, 0.6423], ["O", 0.6392, 0.3495, 0.8254], ["O", 0.0371, 0.1271, 0.7248], ["O", 0.8177, 0.1729, 0.9656], ["O", 0.3418, 0.6246, 0.7061], ["Al", 0.3641, 0.0277, 0.6992], ["O", 0.5015, 0.307, 0.9216], ["O", 0.62, 0.5789, 0.8502], ["O", 0.0057, 0.9772, 0.9628], ["Al", 0.2606, 0.305, 0.8498], ["Al", 0.2201, 0.8378, 0.7979], ["O", 0.3104, 0.6423, 0.9639], ["O", 0.8554, 0.3147, 0.8715], ["O", 0.0599, 0.4039, 0.7268], ["Al", 0.9321, 0.2126, 0.7246], ["Al", 0.1457, 0.4987, 0.6407], ["O", 0.4854, 0.9793, 0.6216], ["Al", 0.4031, 0.1623, 0.897], ["O", 0.5973, 0.9377, 0.7824], ["Al", 0.9321, 0.0102, 0.8431], ["O", 0.5038, 0.3411, 0.7745], ["O", 0.2476, 0.0244, 0.9116], ["O", 0.3108, 0.6618, 0.6222], ["O", 0.1422, 0.6002, 0.9071], ["O", 0.1762, 0.8535, 0.621], ["O", 0.1397, 0.3281, 0.6213], ["O", 0.2831, 0.7179, 0.8059], ["O", 0.4687, 0.0132, 0.7273], ["O", 0.849, 0.4947, 0.7525], ["Al", 0.3403, 0.1918, 0.7903], ["O", 0.6693, 0.2184, 0.7716], ["O", 0.6027, 0.4106, 0.6658], ["O", 0.8867, 0.448, 0.6905], ["O", 0.5574, 0.5755, 0.6943], ["O", 0.5465, 0.8107, 0.8366], ["O", 0.8202, 0.668, 0.964], ["Ta", 0.63, 0.0368, 0.7483], ["O", 0.904, 0.4337, 0.8059], ["Al", 0.7106, 0.2955, 0.693], ["Al", 0.8426, 0.8281, 0.9475], ["O", 0.1301, 0.1024, 0.6688], ["O", 0.8532, 0.1183, 0.7575], ["O", 0.5217, 0.9965, 0.9647], ["Al", 0.6527, 0.3598, 0.7545], ["O", 0.1252, 0.3736, 0.6704], ["Ta", 0.9748, 0.0366, 0.7682], ["O", 0.8086, 0.4506, 0.9235], ["O", 0.7528, 0.5977, 0.7946], ["O", 0.8608, 0.0967, 0.6655], ["Al", 0.9991, 0.6297, 0.6763], ["Al", 0.0844, 0.8311, 0.7366], ["O", 0.004, 0.492, 0.967], ["Al", 0.6817, 0.9617, 0.8173], ["Ta", 0.9322, 0.608, 0.7916], ["Al", 0.8505, 0.347, 0.95], ["O", 0.4864, 0.858, 0.6684], ["O", 0.9774, 0.3497, 0.9233], ["Al", 0.4875, 0.3822, 0.6979], ["O", 0.8517, 0.8237, 0.9109], ["Al", 0.0436, 0.1839, 0.6495], ["O", 0.4739, 0.5775, 0.7975], ["O", 0.3146, 0.4704, 0.9158], ["Al", 0.3131, 0.8178, 0.6448], ["Ta", 0.7819, 0.6939, 0.8795], ["O", 0.3154, 0.1515, 0.9661], ["Al", 0.6728, 0.0122, 0.9479], ["Ta", 0.6812, 0.012, 0.646], ["Ta", 0.7008, 0.1229, 0.874], ["Ta", 0.5349, 0.7477, 0.6956], ["Al", 0.9687, 0.5078, 0.7251], ["O", 0.8647, 0.9875, 0.8053], ["O", 0.6129, 0.347, 0.7184], ["O", 0.6836, 0.1223, 0.828], ["O", 0.5291, 0.5335, 0.6229], ["O", 0.3184, 0.021, 0.7936], ["O", 0.368, 0.305, 0.8205], ["O", 0.7004, 0.8644, 0.9622], ["O", 0.9548, 0.8659, 0.7539], ["O", 0.1601, 0.6503, 0.6623], ["O", 0.0003, 0.4872, 0.6207], ["Al", 0.645, 0.4543, 0.9415], ["O", 0.702, 0.0614, 0.912], ["O", 0.7793, 0.0098, 0.8577], ["O", 0.897, 0.6079, 0.877], ["O", 0.3619, 0.2922, 0.8783], ["O", 0.7999, 0.1554, 0.6184], ["O", 0.2897, 0.4865, 0.8476], ["O", 0.5257, 0.1218, 0.8781], ["O", 0.6461, 0.3157, 0.6192], ["O", 0.6696, 0.8717, 0.6192], ["O", 0.3927, 0.1945, 0.6861], ["O", 0.1621, 0.1534, 0.7786], ["Ta", 0.3896, 0.6452, 0.8229], ["O", 0.3043, 0.3412, 0.7106], ["Al", 0.4435, 0.4231, 0.9058], ["O", 0.6115, 0.1593, 0.6669], ["Al", 0.5197, 0.2382, 0.6462], ["O", 0.2787, 0.9399, 0.667], ["O", 0.2072, 0.9981, 0.7205], ["O", 0.7617, 0.1948, 0.717], ["O", 0.868, 0.676, 0.6708], ["O", 0.0913, 0.1624, 0.8466], ["Al", 0.1985, 0.9994, 0.9466], ["Al", 0.1933, 0.1474, 0.7043], ["Al", 0.2147, 0.4416, 0.7035], ["O", 0.1692, 0.8435, 0.9648], ["O", 0.6859, 0.7911, 0.6669], ["O", 0.3448, 0.1609, 0.6239], ["O", 0.1109, 0.7419, 0.7663], ["O", 0.0521, 0.75, 0.8172], ["O", 0.5293, 0.4921, 0.9641], ["Al", 0.7286, 0.2739, 0.8081], ["O", 0.0315, 0.0258, 0.622], ["O", 0.1578, 0.3421, 0.965], ["Ta", 0.6908, 0.6209, 0.6527], ["O", 0.8838, 0.8349, 0.8527], ["Ta", 0.1853, 0.4914, 0.9382], ["Ta", 0.9503, 0.4823, 0.8958], ["Ta", 0.5713, 0.4732, 0.8158], ["O", 0.6324, 0.8804, 0.7251], ["O", 0.053, 0.6905, 0.713], ["O", 0.6266, 0.5656, 0.9082], ["O", 0.6897, 0.3424, 0.9666]]}, "definitions": "The barrier for holes is the channel's valence edge less the insulator's, and that for electrons is the insulator's conduction edge less the channel's. By our own rule, the glass's valence edge passes over one filled level for every 20 anions, which in oxides usually puts it 0.2 to 0.7 eV under the highest, and with nitrogen can put it further. Its conduction edge passes over up to as many empty levels that are spread over fewer than ten atoms.", "run_times": ["r²SCAN and HSE06 on the channel's crystal (8 atoms): 8 s on 16 vCPUs (Intel Xeon).", "melt, quench and vibrations of the glass with PET-MAD, 6 runs (112 atoms): 2,034 to 2,178 s each on 4 vCPUs (AMD EPYC).", "r²SCAN relaxation of the glass in the DFT code, 6 runs (112 atoms): 104 to 454 s each on 16 vCPUs (AMD EPYC, Intel Xeon).", "levels of the glass in the DFT code, once with HSE06 and twice with dielectric-dependent PBE0, 6 runs (112 atoms): 170 to 621 s each on 16 vCPUs (AMD EPYC, Intel Xeon).", "melt and quench of the insulator on the channel with PET-MAD, 10 runs (292 atoms): 1,014 to 2,897 s each on 16 vCPUs (AMD EPYC, Intel Xeon).", "r²SCAN relaxation of the stack in the DFT code, 10 runs (388 atoms): 188 to 402 s each on 16 vCPUs (AMD EPYC, Intel Xeon)."]}